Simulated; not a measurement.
{"formula": "ZnSiAsP", "space_group": "I2_12_12_1", "property": "lattice thermal conductivity", "of": {"temperature_K": 300}, "method": {"name": "the phonons' Boltzmann equation with three-phonon, four-phonon and isotope scattering, and wave-like tunnelling between branches, on forces from r²SCAN", "program": "The DFT code, phono3py 4.13 and FourPhonon 1.3, with our own scripts for the force constants", "known_error": "In our test of r²SCAN near 300 K on 44 crystals that are bonded in three dimensions, it lay typically 13% above single crystals' measured values and 50% above polycrystals', and one in ten was off by a factor of 2."}, "notes": ["As and P are ordered here on sites with like surroundings, over which a real sample may mix them at random. The conductivity is the ordered model's. Scattering by disorder is left out, so the disordered alloy's may be several times lower, above all where it mixes unlike masses.", "The conductivity is a mean over directions, for the perfect lattice as it is at 0 K, whether or not that survives to this temperature.", "The force constants were fitted to the forces in 178 randomly displaced supercells, with Born charges found by perturbation theory with r²SCAN.", "The strongest bonds set the cubic forces' share, which says little of a loosely held atom.", "The carriers' medians are weighted by the heat that each mode carries, and that of the free path needn't be the product of the other two. These medians follow whichever modes still carry the heat, so more scattering can raise them.", "Branches are counted from the lowest at each wavevector.", "The phonons' mesh has 1,210 wavevectors, and a listed mode's share of the heat is that of all its equivalent wavevectors together. The modes nearest Γ also stand for the longer waves that the mesh misses, so their shares, and those of the lowest frequencies, depend on the mesh.", "The grains' walls are taken to scatter every phonon. The values by axis within one grain have the bulk crystal's tunnelling.", "Wavevectors q are in the reciprocal axes of the conventional cell.", "The remaining notes are on the crystal's structure and ground state.", "The gap in r²SCAN is typically 20 to 30% too narrow, by our tests."], "structure": {"cell": {"a": 5.471, "b": 5.509, "c": 10.694}, "sites": [["Zn", "4c", 0, 0.25, 0.1175], ["Si", "4c", 0, 0.25, 0.6213], ["As", "4a", 0.26, 0, 0.25], ["P", "4b", 0.25, 0.5197, 0]], "relaxed_in": "r²SCAN", "starting_structure": "a calculated one from the Materials Project"}, "values": {"conductivity_W_per_m_K": 20, "conductivity_by_axis_W_per_m_K": {"a": 21, "b": 20, "c": 19}, "isotopically_pure_conductivity_W_per_m_K": 21, "conductivity_in_100_nm_grains_W_per_m_K": 6.2, "conductivity_by_axis_within_one_100_nm_grain_W_per_m_K": {"a": 6.7, "b": 6.6, "c": 5.4}, "frequency_below_which_heat_is_carried_in_100_nm_grains_cm-1": {"50%": 72, "90%": 169}, "percent_of_heat_by_the_lowest_three_branches_in_100_nm_grains": 73, "lattice_thermal_diffusivity_mm2_per_s": 11, "isochoric_heat_capacity_MJ_per_m3_K": 1.79, "heat_carriers": {"median_free_path_nm": 310, "median_speed_km_per_s": 3.1, "median_lifetime_ps": 80, "percent_of_heat_capacity_that_carries_half_the_heat": 0.51}, "frequency_below_which_heat_is_carried_cm-1": {"50%": 49, "90%": 89}, "percent_of_heat_by_frequency_cm-1": {"0 to 40": 37, "40 to 60": 27, "60 to 80": 23, "80 to 100": 5, "100 to 120": 3, "120 to 140": 1, "over 140": 4}, "percent_of_heat_by_branch": {"1": 39, "2": 29, "3": 23, "4": 1, "5": 2, "6": 1, "7 to 24": 6}, "modes_that_carry_the_most_heat": [{"branch": 1, "at": "q = (1/11, 1/11, 0)", "equivalent_wavevectors": 4, "frequency_cm-1": 24, "speed_km_per_s": 2.9, "lifetime_ps": 620, "percent_of_heat": 3.5}, {"branch": 3, "at": "q = (0, 0, 1/5)", "equivalent_wavevectors": 2, "frequency_cm-1": 34, "speed_km_per_s": 5.4, "lifetime_ps": 220, "percent_of_heat": 2.9}, {"branch": 3, "at": "q = (1/11, 0, 0)", "equivalent_wavevectors": 2, "frequency_cm-1": 32, "speed_km_per_s": 5.7, "lifetime_ps": 240, "percent_of_heat": 2.8}, {"branch": 1, "at": "q = (1/11, 0, 1/5)", "equivalent_wavevectors": 4, "frequency_cm-1": 24, "speed_km_per_s": 2.8, "lifetime_ps": 500, "percent_of_heat": 2.7}, {"branch": 1, "at": "q = (0, 1/11, 1/5)", "equivalent_wavevectors": 4, "frequency_cm-1": 24, "speed_km_per_s": 2.8, "lifetime_ps": 490, "percent_of_heat": 2.6}, {"branch": 2, "at": "q = (1/11, 1/11, 1/5)", "equivalent_wavevectors": 8, "frequency_cm-1": 33, "speed_km_per_s": 3.0, "lifetime_ps": 210, "percent_of_heat": 2.4}, {"branch": 3, "at": "q = (1/11, 1/11, 1/5)", "equivalent_wavevectors": 8, "frequency_cm-1": 63, "speed_km_per_s": 5.8, "lifetime_ps": 58, "percent_of_heat": 2.4}, {"branch": 3, "at": "q = (0, 1/11, 0)", "equivalent_wavevectors": 2, "frequency_cm-1": 32, "speed_km_per_s": 5.7, "lifetime_ps": 200, "percent_of_heat": 2.3}], "heat_capacity_weighted_anharmonic_linewidth_percent_of_frequency": 0.71, "cubic_forces_at_classical_thermal_displacements_percent_of_harmonic": 16, "four_phonon_percent_of_heat_carrying_phonons_scattering": 6, "tunnelling_percent_of_conductivity": 0}, "ground_state": {"method": "r²SCAN", "program": "dft", "energy_above_hull_meV_per_atom": 8, "magnetic_order": "none"}, "notes_on_the_results": {"notes": ["The conductivity would be 7% higher without four-phonon scattering, and 1% lower in the relaxation-time approximation.", "Our own correction for the longest sound waves, which phono3py's mesh samples poorly, gives 16% of the conductivity.", "By the fitted force constants, the lowest optical mode at Γ is 93 cm⁻¹, with 61% of its kinetic energy on Zn, 22% on As and 12% on P; and the lowest mode of the waves that double the cell, at q = (1/2, 1/2, 0), is 73 cm⁻¹, with 50% of its kinetic energy on As and 42% on Zn.", "A separate calculation of its harmonic spectrum, by frozen waves, found no imaginary mode at its own wavevectors."]}, "run_times": {"this_property": ["Drawing of randomly displaced supercells: 1 s on 4 vCPUs (AMD EPYC).", "r²SCAN single point, 78 runs: from 8 s (40 atoms, 9 k-points) to 25 s (40 atoms, 24 k-points) on 16 vCPUs (AMD EPYC), summing to 15 min.", "r²SCAN single point, 104 runs: from 13 s (24 atoms, 12 k-points) to 54 s (32 atoms, 12 k-points) on 4 vCPUs (AMD EPYC), summing to 44 min.", "r²SCAN DFPT permittivity and Born charges with their ground state (8 atoms, 128 k-points, 432-point k-mesh for the density and further k-points of its own for the field's response): 26 s on 16 vCPUs (AMD EPYC).", "phono3py and FourPhonon, phonon Boltzmann transport with three-phonon scattering and randomly sampled four-phonon processes, after a fit of force constants to given forces (8 atoms, 1,210 three-phonon q-points): 3.3 min on 16 vCPUs (AMD EPYC).", "Together these used 8.0 vCPU-hours."]}}